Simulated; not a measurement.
{"formula": "LiCuUTe3", "space_group": "P2_1/m", "property": "magnetic ground state among collinear orders", "method": {"name": "r²SCAN+rVV10", "program": "dft", "known_error": "On compounds of Ce, Yb and the actinides in our tests, it told rightly whether a magnet has a net moment or is an antiferromagnet in 29 of 41, and gave moments to 30 of 43 that have no magnetic order. Its competing phases and elements may have used any of our builds. Put on one zero, their energies agreed within 0.13 meV per atom in nine of ten, but about one magnetic run in fifty ended in another state."}, "notes": ["The moments are spins alone, and a site's is that within a sphere whose radius is about 0.4 of its atom's shortest bond.", "A label such as Te1 counts that element's sites, in the structure's order.", "The values with spin–orbit coupling rest on a further run, with no atom moved and the spins started along c. All the others leave it out. A small change in an actinide's spin doesn't show that the coupling matters little.", "A partly filled 5f shell has several states in r²SCAN, and a calculation can end in one that is up to 0.1 eV per atom above the lowest, with another gap and another ranking of the magnetic orders. In our tests, r²SCAN's volumes for metals with moments on uranium ran from 4% too small to 7% too large.", "The moments on uranium are the spins alone, without the orbital moment, which opposes the spin and is usually as large or larger. The real moments on uranium, and their order, may be quite different, and in many such metals they vanish.", "DFT can miss strong correlation in the 5f bands of uranium, so the real states at the Fermi level may be quite different.", "r²SCAN+rVV10 can give a metal moments that are too large, or that the real one lacks, and can choose the wrong order."], "caution": "Some of these results are doubtful; see the notes after them.", "values": {"magnetic_order": "antiferromagnetic", "kind_of_order_is_decided_in_this_method": false, "net_moment_μB_per_formula_unit": 0.0, "site_moments_μB": {"Cu": [0.03, -0.03], "U": [2.23, -2.23], "Te1": [0.1, -0.1], "Te2": [0.05, -0.05], "Te3": [0.07, -0.07]}, "with_spin_orbit": {"sizes_of_spin_moments_μB": {"U": 2.08}}, "without_it_on_the_same_k_points": {"sizes_of_spin_moments_μB": {"U": 2.24}}, "list_of_orders": [{"order": "the ground state's order (spins opposed in none of the U–U pairs at 4.08 Å, none at 5.36 Å, none at 6.37 Å and all at 6.78 Å)", "energy_meV_per_magnetic_atom": -2.0}, {"order": "spins opposed in none of the U–U pairs at 4.08 Å, all at 5.36 Å, none at 6.37 Å and none at 6.78 Å", "energy_meV_per_magnetic_atom": -0.2}, {"order": "parallel spins", "energy_meV_per_magnetic_atom": 0}, {"order": "spins opposed in none of the U–U pairs at 4.08 Å, all at 5.36 Å, none at 6.37 Å and all at 6.78 Å", "energy_meV_per_magnetic_atom": 1.1}, {"order": "spins opposed in all of the U–U pairs at 4.08 Å, half at 5.36 Å, half at 6.37 Å and half at 6.78 Å", "energy_meV_per_magnetic_atom": 40}]}, "structure": {"cell": {"a": 8.444, "b": 4.076, "c": 9.262, "beta": 101.08}, "sites": [["Li", "2e", 0.152, 0.25, 0.1566], ["Cu", "2e", 0.5671, 0.25, 0.5725], ["U", "2e", 0.6777, 0.25, 0.2464], ["Te", "2e", 0.0892, 0.25, 0.8406], ["Te", "2e", 0.2527, 0.25, 0.4824], ["Te", "2e", 0.5936, 0.25, 0.8607]], "relaxed_in": "r²SCAN+rVV10", "starting_structure": "a calculated one from the Alexandria database"}, "ground_state": {"method": "r²SCAN+rVV10", "program": "dft", "energy_above_hull_meV_per_atom": 25}, "notes_on_the_results": {"notes": ["By their coarse meshes of k-points, the list's energies can be several meV off.", "The magnetic order is undecided, since the lowest states are too close to rank with confidence. One of them has a net moment of 2.0 μB per formula unit, and the values are for another. Spins are parallel out to 6.37 Å, and opposed in all of the U–U pairs at 6.78 Å and in none at 7.87 Å. The spins form (100) layers 3.0 to 5.3 Å apart, two up and two down.", "This is the lowest state found from 11 collinear starts. The list's distances and energies, per U, are from rougher runs with fewer k-points, on the structure relaxed from parallel spins. With the full k-points, and relaxed only where that promised a gain, this state lies 2.1 meV per U below parallel spins. Relaxing this order promised next to no gain, so its structure is the one to which the parallel start relaxed. The list leaves out further states, from +1.8 up."]}}